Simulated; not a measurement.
{"formula": "PtTe2S6", "space_group": "C2/m", "property": "refractive index and optical absorption", "method": {"name": "r²SCAN+rVV10 by independent particles, moved to HSE06's gap, without excitons, local fields, phonons or spin–orbit coupling", "program": "dft", "known_error": "In our tests on 54 crystals with direct gaps over 1.2 eV, it missed the refractive index measured below the gap by 3% on average, while Abbe numbers were about a quarter too high, and absorption near the edge was often only half the measured."}, "notes": ["Local fields would lower the index and the absorption most for light polarised perpendicular to its chains. If p, d or f levels of Pt and Te form a band edge, spin–orbit coupling mixes them, which can brighten a weak or forbidden transition, though not one that parity forbids, and can shrink the spread between polarisations.", "The onsets share the error of HSE06's gap. In our tests on nine compounds of Pd, Pt or Ir without moments, none an oxide, fluoride or chloride, HSE06 missed the measured gap by 0.3 eV on average, either way.", "Coordinates of k are in the reciprocal axes of the conventional cell.", "The remaining notes are on the crystal's structure and ground state.", "Without spin–orbit coupling, a narrow gap in r²SCAN+rVV10 of a compound of Sb, Te, Hg or Tl can be too wide as well as too narrow."], "caution": "Some of these results are doubtful; see the notes after them.", "structure": {"cell": {"a": 11.668, "b": 3.614, "c": 11.026, "beta": 112.3}, "sites": [["Pt", "2a", 0, 0, 0], ["Te", "4i", 0.3637, 0, 0.6812], ["S", "4i", 0.0383, 0, 0.8042], ["S", "4i", 0.3032, 0, 0.365], ["S", "4i", 0.3586, 0, 0.9107]], "relaxed_in": "r²SCAN+rVV10", "starting_structure": "a calculated one from the Alexandria database"}, "values": {"refractive_index_at_long_wavelengths": 3.42, "electronic_permittivity": 11.7, "refractive_index_at_589_nm": 4.03, "refractive_index_at_589_nm_by_polarisation": {"at 20° from a": 3.38, "at 42° from c": 4.17, "along b": 4.46}, "birefringence_at_long_wavelengths": 0.664, "birefringence_at_589_nm": 1.083, "abbe_number": null, "onset_of_direct_absorption_at_1_per_μm_eV": 1.4, "onset_above_band_gap_eV": 0.24, "onset_of_direct_absorption_at_10_per_μm_eV": 2.17, "direct_absorption_at_589_nm_per_μm": 9.0, "efficiency_of_an_ideal_solar_cell_0.5_μm_thick_by_direct_absorption_percent": 26.9}, "ground_state": {"method": "r²SCAN+rVV10", "program": "dft", "energy_above_hull_meV_per_atom": 68, "magnetic_order": "none"}, "notes_on_the_results": {"notes": ["Every transition is moved up by 0.49 eV, which makes the least direct gap 1.29 eV, as in HSE06. The band gap in HSE06 is 1.17 eV, and without phonons nothing is absorbed between the two.", "The transition across r²SCAN+rVV10's least direct gap, at a point near k = (0.94, 0, −0.39), is weak: its Kane energy 2|p|²/m is 0.10 eV, as a mean over polarisations. The first transition at that point whose mean Kane energy is 1 eV or more lies 1.62 eV higher.", "Some polarisation reaches 1 per μm at 1.30 eV, and at 1.44 eV all of them do, a spread of 0.14 eV. The first polarisation lies at 19° from c and the last along b, 90° apart.", "Up to 8 eV, the mean ε₂, smoothed by 0.1 eV, has peaks of 17 at 3.8 eV and 17 at 4.4 eV.", "Light of 589 nm lies above the direct gap, so the index there is the real part of a complex one, which we haven't tested and which can change fast with the wavelength. The mean index rises by 0.3895 from 656 to 486 nm, for an Abbe number of 7.8, which doesn't count, since the crystal absorbs at or near those wavelengths.", "Sunlight (AM1.5G) offers 41.6 mA/cm² above the band gap of 1.17 eV, of which a film 500 nm thick on a mirror, with no reflection at its front, absorbs 33.6 by direct transitions. With only the radiative loss of a perfect absorber with that gap, a film's efficiency would be 26.9%."]}, "run_times": {"this_property": ["HSE06 single point with band energies (9 atoms, 100 k-points, bands at 7 k-points): 26 s on 16 vCPUs (AMD EPYC).", "HSE06 single point (9 atoms, 100 k-points): 17 s on 16 vCPUs (AMD EPYC).", "r²SCAN+rVV10 single point with independent-particle optics (9 atoms, 180 k-points, 89 bands, k·p interpolation between the k-points): 61 s on 4 vCPUs (AMD EPYC).", "r²SCAN+rVV10 single point with independent-particle optics (9 atoms, 180 k-points, 1 k-point for the optics, 19 empty bands): 34 s on 4 vCPUs (AMD EPYC).", "Together these used 18 vCPU-minutes."]}}